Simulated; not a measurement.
{"formula": "InGa6Al", "space_group": "P4/mmm", "property": "electric field gradients and quadrupole couplings", "method": {"name": "r²SCAN", "program": "dft", "known_error": "In our tests on 74 crystals, 83 quadrupole couplings of various elements lay typically 10% from the measured ones, and within 25% four times in five, though small ones can be far off."}, "notes": ["The gradients are for atoms at rest. Vzz is the tensor's principal value of largest size. A coupling is the size of eQVzz/h, for the isotope's tabulated quadrupole moment Q (Stone, IAEA, INDC(NDS)-0833, 2021). A site's number counts its element's sites in the structure's order.", "Spin–orbit coupling is left out, which can move the gradients at and beside In. In our tests it moved some heavy elements' by next to nothing, and Bi's in Bi₂Se₃ by over half."], "caution": "Some of these results are doubtful; see the notes after them.", "values": {"sites": {"In": {"Vzz_1e21_V_per_m2": 8.48, "asymmetry": 0.0, "isotope": "115In", "quadrupole_coupling_size_MHz": 158, "highest_NQR_line_MHz": 26.4}, "Ga1": {"Vzz_1e21_V_per_m2": 5.81, "asymmetry": 0.0, "isotope": "69Ga", "quadrupole_coupling_size_MHz": 24.0, "highest_NQR_line_MHz": 12.0}, "Ga2": {"Vzz_1e21_V_per_m2": 3.71, "asymmetry": 0.0, "isotope": "69Ga", "quadrupole_coupling_size_MHz": 15.3, "highest_NQR_line_MHz": 7.66}, "Ga3": {"Vzz_1e21_V_per_m2": 1.9, "asymmetry": 0.6, "isotope": "69Ga", "quadrupole_coupling_size_MHz": 7.85, "highest_NQR_line_MHz": 4.16}, "Al": {"Vzz_1e21_V_per_m2": 0.35, "asymmetry": 0.0, "Vzz_axis": "along c", "isotope": "27Al", "quadrupole_coupling_size_MHz": 1.24, "highest_NQR_line_MHz": 0.372}}}, "structure": {"cell": {"a": 4.008, "c": 9.323}, "sites": [["In", "1a", 0, 0, 0], ["Ga", "1c", 0.5, 0.5, 0], ["Ga", "1d", 0.5, 0.5, 0.5], ["Ga", "4i", 0, 0.5, 0.2691], ["Al", "1b", 0, 0, 0.5]], "relaxed_in": "r²SCAN", "starting_structure": "a calculated one from the Alexandria database"}, "ground_state": {"method": "r²SCAN", "program": "dft", "energy_above_hull_meV_per_atom": 137, "magnetic_order": "none"}, "notes_on_the_results": {"notes": ["At Al, a coarser mesh of k-points changes the gradient by 7%.", "By Löwdin's projections, Al's p orbital along the axis of Vzz holds 0.59 electrons, and the two across it 0.60 each on average. These counts move charge from anions to cations, so they compare only between sites with like neighbours, and to about 0.03 electron. In our tests an imbalance of under 0.2 electron followed the gradient poorly.", "At In, Ga1, Ga2 and Ga3, a coarser mesh of k-points may change the gradient by up to a quarter, or by 0.04 × 10²¹ V/m² where it is small."]}, "run_times": {"this_property": ["r²SCAN single point with electric field gradients (8 atoms, 2,700 k-points): 6 s on 16 vCPUs (AMD EPYC).", "r²SCAN single point with electric field gradients (8 atoms, 1,210 k-points): 27 s on 4 vCPUs (Intel Xeon).", "r²SCAN single point (8 atoms, 576 k-points): 15 s on 4 vCPUs (Intel Xeon).", "Together these used 4.4 vCPU-minutes."]}}